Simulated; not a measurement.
{"formula": "Zn2TiO4", "space_group": "P4_322", "property": "band gap under pressure", "method": {"name": "r²SCAN, from cells of slightly less and more volume with the shape and atoms relaxed, at 0 K", "program": "dft", "known_error": "In our tests of r²SCAN on nine mostly stiff crystals without moments, the gap's dE/d ln V was on average 1.0 eV from the measured one and its dE/dP 7 meV per GPa, though a soft crystal's error per GPa can be many times that."}, "notes": ["The remaining notes are on the crystal's structure and ground state.", "The gap in r²SCAN is typically 20 to 30% too narrow, by our tests."], "caution": "Some of these results are doubtful; see the notes after them.", "structure": {"cell": {"a": 6, "c": 8.38}, "sites": [["Zn", "4a", 0, 0.2432, 0], ["Zn", "4c", 0.2533, 0.2533, 0.625], ["Ti", "4b", 0.5, 0.2377, 0], ["O", "8d", 0.0244, 0.2647, 0.2502], ["O", "8d", 0.2651, 0.4845, 0.0168]], "relaxed_in": "r²SCAN", "starting_structure": "a measured one from the Crystallography Open Database"}, "values": {"gap_slope_with_pressure_meV_per_GPa": -1.4, "gap_slope_with_log_volume_eV": 0.26, "least_direct_gap_slope_with_log_volume_eV": 0.29, "hydrostatic_bulk_modulus_GPa": 179}, "measured": ["Measured on Zn2TiO4 (alloy, Fd-3m): bulk modulus 162 GPa (synchrotron XRD in a diamond-anvil cell)."], "ground_state": {"method": "r²SCAN", "program": "dft", "energy_above_hull_meV_per_atom": 12, "band_gap_eV": 2.79, "magnetic_order": "none"}, "notes_on_the_results": {"notes": ["With 2% less and more volume (steps of 0.02 in ln V), and the shape and atoms relaxed, the pressure changes by +3.75 and −3.43 GPa, which is a bulk modulus of 179 GPa. Each 1% of volume changes a by 0.32% and c by 0.36%.", "The r²SCAN gap changes by −6 meV when squeezed and by +4 meV when stretched, so dE/d ln V is 0.26 eV and dE/dP is −1.4 meV per GPa.", "The least direct gap changes by −7 meV when squeezed and by +5 meV when stretched, so its dE/d ln V is 0.29 eV and its dE/dP is −1.6 meV per GPa.", "A slope of under 1 eV in the volume is within the method's error, so even its sign is unsure."]}, "run_times": {"this_property": ["r²SCAN relaxation in a fixed cell, 5 runs (28 atoms, 150 k-points): from 13 s (1 step) to 55 s (6 steps) on 16 vCPUs (AMD EPYC), summing to 2.7 min.", "r²SCAN single point with band energies, 3 runs (28 atoms, 36 k-points, bands at 16 k-points): 52 to 53 s each on 4 vCPUs (Intel Xeon), summing to 2.6 min.", "Together these used 54 vCPU-minutes."]}}